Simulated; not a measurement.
{"material": "amorphous SiO₂/largely crystalline HfO₂ with an oxide layer of 75% Zr and 25% Ga", "family": "dipole layers between amorphous silica and largely crystalline hafnia", "design": {"dopant": "Ga", "codopant": "Zr", "share": 75}, "added_cations_1e14_per_cm2": {"Ga": 1.81, "Zr": 5.44}, "method": "Learned potentials made this structure. NEP89 quenched the two films, and PET-MAD relaxed them, and then, with every mass set to 25 u, melted the middle of the stack at 5000 K, held it at 3200 K for 4.5 ps, cooled it to 1400 K in 9 ps and then to 100 K, and relaxed it. r²SCAN at 500 eV (PAW, Γ point, dipole correction) then relaxed it for up to 12 steps, towards 0.12 eV/Å. Atoms tagged 0 stayed where the potentials put them, and those tagged 2 moved as one body. The undoped stacks' and crystalline oxides' values were calculated beforehand in the DFT code, with the same PAW files. A threshold shift is the vacuum step of a blank, which is the same stack with a layer of HfO₂, less this stack's.", "check_against_measurements": "This method missed its check: for six elements, differences between mean shifts were 0.32 V off, where 0.25 was allowed and predicting no change gives 0.44. That supports a large change's direction, and not its size. The other quantities are unchecked. No measured shift was compared for Ga. No measured shift was compared for Zr.", "limits": "There is no silicon channel, gate metal or fixed charge, and the layer was put at the interface by hand. The potentials have no explicit long-range electrostatics. PET-MAD's energies favour large dipoles more than r²SCAN's do, so it probably exaggerates differences between layers. The slab's free faces can set its gap. The melt's height is fixed by an assumed volume for each oxide, which the added thickness mostly repeats.", "note": "This is one small glass. Its step scatters from glass to glass by 0.6 to 1.2 V, depending on the layer, so only the mean of many is a prediction. A state's shares are as the DFT code divides it among the atoms, and another division would give other shares.", "zero_of_the_shifts": "The blank only adds HfO₂ to HfO₂, which should shift nothing, yet its vacuum step lies 0.26 ± 0.05 V from that of the stack with no layer, for an unknown cause. So the zero of these shifts is unsure by about that much, and those from the blank were mostly more negative than the measured ones. This layer's mean shift is negative from the blank and positive from the stack with no layer, so the calculation doesn't show which way it moves a threshold.", "threshold_shift_of_all_cells_V": {"mean": -0.152, "standard_error": 0.068, "cells": 128, "mean_from_the_stack_with_no_layer": 0.113}, "r2SCAN": {"vacuum_step_hafnia_less_silica_eV": -2.575, "slab_gap_eV": 3.835, "highest_filled_state_shares": {"O": 0.95, "Si": 0.03, "Hf": 0.01, "Ga": 0.0, "Zr": 0.02}, "lowest_empty_state_shares": {"O": 0.4, "Si": 0.0, "Hf": 0.6, "Ga": 0.0, "Zr": 0.0}, "threshold_shift_V": 0.576, "largest_force_left_eV_per_angstrom": 0.094, "dopants": {"Ga": {"effective_coordination_number": 3.91, "oxygen_bond_angstrom": 1.854, "share_of_its_oxygens_on_Si": 0.71, "share_of_its_oxygens_on_Hf": 0.14}, "Zr": {"effective_coordination_number": 4.83, "oxygen_bond_angstrom": 2.055, "share_of_its_oxygens_on_Si": 0.39, "share_of_its_oxygens_on_Hf": 0.39}}, "Si_O_Si_bridges": 42, "oxygens_on_one_Si": 12, "O_O_bonds": 0}, "HSE06_on_that_structure": {"vacuum_step_hafnia_less_silica_eV": -2.721, "slab_gap_eV": 4.928}, "structure_from_the_learned_potentials": {"cell_angstrom": [10.5, 10.5, 29.0], "elements": "O O O O Si O O Si O O O Si O O Si O O Si O O O O O O O O O O Si O Si O Si O O Si O Si O O O O Si O Si O O Si O O Si Si Si O O Si O O O O O Si Si O Si Si O Si Si Si O O O O O O O O O O O Hf Hf O Hf Hf O O O O O O O O O O O O O Hf O Hf O Hf O O O Hf O O O O Hf O O O O O Hf O Hf O Hf Hf Hf Hf Hf Hf Hf Hf O O O Hf Hf O O Hf O O O Hf O Hf Ga Zr O Zr Ga Zr O Zr O Zr O O O O O O O O Zr O O O O", "tags": "10111101010011110011001101001001100010001001010101010111000000010100100111211111222121211122212122222212121112221111221211211111212212222222111211111111111111111111111", "positions_angstrom": [[1.145, 1.689, 10.099], [8.316, 8.392, 5.44], [4.701, 3.813, 11.695], [6.134, 1.69, 12.47], [1.232, 2.794, 11.305], [10.203, 3.205, 11.741], [6.318, 6.711, 5.262], [5.839, 2.766, 11.255], [1.421, 1.264, 5.516], [7.66, 10.465, 13.462], [6.534, 1.057, 5.94], [5.37, 5.598, 5.953], [3.794, 10.017, 10.102], [4.195, 5.286, 9.729], [8.862, 7.405, 10.944], [2.008, 2.346, 12.646], [9.181, 1.003, 5.582], [1.27, 0.757, 8.812], [8.706, 1.199, 10.855], [9.388, 2.664, 14.179], [0.269, 9.429, 5.716], [5.67, 9.144, 5.748], [7.883, 7.117, 12.244], [3.167, 7.558, 9.068], [2.613, 5.385, 7.556], [5.283, 1.87, 9.995], [7.86, 4.992, 8.118], [8.038, 2.604, 7.298], [3.49, 4.779, 11.122], [3.978, 0.631, 5.716], [2.709, 4.539, 6.172], [9.126, 6.023, 10.168], [2.638, 8.884, 9.939], [3.137, 3.019, 6.47], [5.168, 0.045, 8.014], [8.206, 8.943, 8.34], [1.37, 9.671, 9.266], [0.126, 0.5, 6.099], [1.202, 4.577, 5.58], [2.591, 0.856, 7.886], [2.142, 3.98, 10.662], [9.595, 8.329, 7.762], [6.825, 8.054, 6.023], [3.008, 5.853, 12.221], [2.78, 1.459, 6.385], [6.33, 10.048, 10.457], [8.992, 4.563, 5.778], [9.708, 4.177, 14.69], [10.44, 6.802, 5.788], [6.176, 3.22, 15.436], [10.389, 5.257, 6.261], [0.865, 8.551, 12.49], [3.793, 6.082, 8.397], [10.253, 7.853, 11.552], [9.375, 3.448, 9.474], [7.86, 6.67, 13.808], [3.939, 5.173, 5.284], [8.042, 10.459, 7.775], [7.034, 8.044, 7.652], [0.086, 0.824, 7.711], [4.993, 6.322, 7.354], [9.786, 8.22, 6.146], [7.77, 4.099, 6.768], [8.304, 8.55, 9.932], [9.235, 4.966, 8.987], [5.145, 0.254, 9.63], [6.305, 4.276, 6.11], [5.329, 0.082, 6.391], [8.87, 2.79, 10.855], [7.97, 1.132, 6.663], [10.423, 5.112, 7.895], [2.152, 8.684, 11.505], [4.236, 1.302, 14.409], [3.494, 3.448, 16.39], [5.804, 6.984, 23.684], [10.026, 7.008, 20.144], [6.028, 10.069, 15.584], [4.748, 3.43, 20.079], [4.738, 10.396, 20.133], [4.832, 8.91, 17.99], [8.566, 1.733, 21.922], [1.846, 8.73, 23.31], [4.433, 10.481, 22.211], [7.264, 10.359, 19.64], [9.68, 3.483, 22.211], [5.994, 5.239, 19.566], [5.845, 5.228, 21.728], [7.217, 3.539, 19.77], [9.97, 8.649, 18.184], [7.516, 8.536, 17.754], [8.246, 6.979, 23.737], [2.994, 10.481, 23.735], [3.317, 5.231, 21.923], [3.814, 4.516, 14.236], [0.553, 6.983, 23.682], [2.302, 1.54, 18.146], [5.804, 3.48, 23.686], [0.596, 8.729, 21.726], [2.994, 3.48, 23.738], [1.846, 5.23, 23.31], [8.245, 10.48, 23.735], [7.098, 8.73, 23.312], [10.121, 1.662, 17.938], [1.846, 1.728, 23.311], [2.003, 6.74, 19.255], [0.594, 5.231, 21.724], [9.936, 0.053, 19.956], [0.95, 8.634, 19.539], [4.712, 7.01, 19.923], [3.317, 1.732, 21.922], [8.568, 8.73, 21.922], [8.566, 5.232, 21.92], [8.73, 6.952, 18.541], [9.928, 3.409, 19.991], [4.855, 1.568, 18.175], [2.331, 8.834, 17.97], [8.245, 3.482, 23.738], [5.844, 1.723, 21.729], [3.598, 7.141, 17.816], [0.594, 1.722, 21.726], [3.575, 3.165, 18.328], [7.268, 7.001, 19.906], [7.097, 1.729, 23.313], [6.062, 8.675, 19.605], [3.476, 10.438, 18.545], [0.796, 5.221, 19.688], [0.848, 1.664, 19.589], [8.685, 3.593, 18.288], [4.431, 3.482, 22.215], [6.25, 1.719, 19.608], [2.994, 6.98, 23.736], [5.845, 8.728, 21.728], [1.98, 10.39, 19.968], [9.683, 10.482, 22.209], [7.097, 5.23, 23.313], [3.317, 8.731, 21.921], [0.554, 3.483, 23.68], [4.432, 6.983, 22.212], [5.804, 10.482, 23.684], [0.553, 10.481, 23.682], [10.001, 5.365, 18.204], [8.758, 10.435, 18.229], [8.814, 5.391, 14.115], [9.683, 6.981, 22.209], [9.099, 9.639, 14.238], [6.134, 1.356, 14.562], [1.467, 1.568, 15.468], [4.998, 4.826, 15.786], [7.362, 0.342, 11.694], [2.811, 2.611, 14.441], [8.358, 7.975, 14.758], [10.13, 1.718, 15.816], [5.347, 6.835, 16.704], [2.252, 5.948, 14.137], [6.407, 6.496, 14.503], [9.115, 10.469, 15.98], [0.807, 4.55, 14.505], [2.936, 6.413, 16.051], [0.103, 9.798, 13.244], [7.345, 3.433, 11.096], [7.468, 5.303, 18.006], [1.948, 3.601, 19.502], [6.511, 8.249, 15.96], [9.463, 3.743, 16.303], [1.276, 7.574, 13.713], [4.514, 5.048, 18.098], [7.666, 1.761, 18.03]]}, "structure_after_r2SCAN": {"cell_angstrom": [10.5, 10.5, 29.0], "elements": "O O O O Si O O Si O O O Si O O Si O O Si O O O O O O O O O O Si O Si O Si O O Si O Si O O O O Si O Si O O Si O O Si Si Si O O Si O O O O O Si Si O Si Si O Si Si Si O O O O O O O O O O O Hf Hf O Hf Hf O O O O O O O O O O O O O Hf O Hf O Hf O O O Hf O O O O Hf O O O O O Hf O Hf O Hf Hf Hf Hf Hf Hf Hf Hf O O O Hf Hf O O Hf O O O Hf O Hf Ga Zr O Zr Ga Zr O Zr O Zr O O O O O O O O Zr O O O O", "tags": "10111101010011110011001101001001100010001001010101010111000000010100100111211111222121211122212122222212121112221111221211211111212212222222111211111111111111111111111", "positions_angstrom": [[1.179, 1.829, 9.96], [8.316, 8.392, 5.44], [4.959, 3.716, 11.611], [6.384, 1.424, 12.338], [1.342, 2.734, 11.281], [10.326, 3.236, 11.672], [6.318, 6.711, 5.262], [6.028, 2.592, 11.228], [1.421, 1.264, 5.516], [7.804, 9.927, 13.134], [6.534, 1.057, 5.94], [5.37, 5.598, 5.953], [3.836, 9.926, 10.171], [4.26, 5.245, 9.686], [8.858, 7.294, 10.949], [2.034, 1.91, 12.461], [9.181, 1.003, 5.582], [1.27, 0.757, 8.812], [8.923, 1.102, 10.752], [9.635, 1.974, 13.696], [0.269, 9.429, 5.716], [5.67, 9.144, 5.748], [7.813, 6.595, 12.015], [3.158, 7.533, 9.073], [2.613, 5.385, 7.556], [5.366, 1.759, 9.987], [7.86, 4.992, 8.118], [8.038, 2.604, 7.298], [3.753, 4.717, 11.136], [3.978, 0.631, 5.716], [2.709, 4.539, 6.172], [9.427, 6.064, 10.114], [2.638, 8.841, 9.954], [3.137, 3.019, 6.47], [5.168, 0.045, 8.014], [8.206, 8.943, 8.34], [1.388, 9.704, 9.344], [0.126, 0.5, 6.099], [1.202, 4.577, 5.58], [2.591, 0.856, 7.886], [2.317, 3.97, 10.91], [9.595, 8.329, 7.762], [6.825, 8.054, 6.023], [3.434, 5.839, 12.245], [2.78, 1.459, 6.385], [6.423, 9.912, 10.273], [8.992, 4.563, 5.778], [9.865, 3.484, 14.297], [10.44, 6.802, 5.788], [6.319, 2.541, 15.161], [10.389, 5.257, 6.261], [0.944, 8.316, 12.615], [3.793, 6.082, 8.397], [9.972, 7.907, 11.955], [9.397, 3.441, 9.435], [7.887, 5.963, 13.519], [3.939, 5.173, 5.284], [8.042, 10.459, 7.775], [7.034, 8.044, 7.652], [0.086, 0.824, 7.711], [4.993, 6.322, 7.354], [9.786, 8.22, 6.146], [7.77, 4.099, 6.768], [8.388, 8.495, 9.956], [9.235, 4.966, 8.987], [5.17, 0.162, 9.613], [6.305, 4.276, 6.11], [5.329, 0.082, 6.391], [9.017, 2.704, 10.802], [7.97, 1.132, 6.663], [10.423, 5.112, 7.895], [2.058, 8.485, 11.466], [4.413, 0.594, 14.017], [3.701, 2.744, 16.051], [6.212, 6.083, 23.24], [10.38, 6.115, 19.69], [6.207, 9.353, 15.265], [5.132, 2.515, 19.652], [5.12, 9.515, 19.694], [5.216, 8.079, 17.545], [8.975, 0.832, 21.478], [2.255, 7.829, 22.866], [4.841, 9.58, 21.767], [7.641, 9.506, 19.242], [10.089, 2.582, 21.767], [6.396, 4.361, 19.113], [6.253, 4.327, 21.284], [7.589, 2.673, 19.354], [10.326, 7.776, 17.722], [7.846, 7.696, 17.376], [8.654, 6.078, 23.292], [3.403, 9.58, 23.291], [3.726, 4.33, 21.479], [3.842, 3.896, 13.926], [0.962, 6.082, 23.238], [2.65, 0.659, 17.716], [6.212, 2.579, 23.242], [1.005, 7.828, 21.281], [3.403, 2.579, 23.294], [2.254, 4.329, 22.866], [8.654, 9.579, 23.291], [7.507, 7.829, 22.868], [10.447, 0.779, 17.46], [2.255, 0.828, 22.867], [2.367, 5.869, 18.904], [1.003, 4.33, 21.28], [10.34, -0.861, 19.518], [1.279, 7.796, 19.106], [5.094, 6.168, 19.518], [3.726, 0.831, 21.478], [8.977, 7.829, 21.477], [8.974, 4.331, 21.476], [9.1, 6.069, 18.078], [10.304, 2.519, 19.554], [5.201, 0.698, 17.723], [2.697, 7.966, 17.606], [8.654, 2.581, 23.294], [6.253, 0.822, 21.284], [3.969, 6.301, 17.577], [1.002, 0.821, 21.282], [3.916, 2.288, 17.926], [7.65, 6.122, 19.463], [7.506, 0.828, 22.868], [6.478, 7.821, 19.176], [3.825, 9.584, 18.137], [1.156, 4.335, 19.238], [1.186, 0.79, 19.112], [9.049, 2.693, 17.849], [4.84, 2.581, 21.771], [6.598, 0.857, 19.166], [3.403, 6.079, 23.292], [6.254, 7.828, 21.284], [2.354, 9.534, 19.558], [10.091, 9.581, 21.765], [7.506, 4.33, 22.869], [3.726, 7.83, 21.477], [0.963, 2.582, 23.236], [4.841, 6.082, 21.768], [6.213, 9.581, 23.24], [0.962, 9.58, 23.238], [10.391, 4.481, 17.737], [9.101, 9.593, 17.783], [8.828, 4.666, 13.812], [10.091, 6.08, 21.765], [9.096, 8.92, 13.945], [6.29, 0.679, 14.319], [1.723, 0.985, 15.236], [5.176, 4.169, 15.43], [7.589, 0.113, 11.444], [3.043, 1.968, 14.163], [8.421, 7.253, 14.476], [10.36, 0.842, 15.199], [5.75, 5.936, 16.554], [2.401, 5.466, 13.952], [6.437, 5.779, 14.207], [9.175, 9.698, 15.684], [0.889, 4.09, 14.226], [3.309, 5.731, 15.758], [0.326, 9.546, 13.56], [7.504, 3.301, 11.114], [7.853, 4.416, 17.594], [2.307, 2.714, 19.092], [6.625, 7.525, 15.714], [9.638, 2.865, 15.858], [1.365, 7.149, 13.64], [4.813, 4.173, 17.765], [7.979, 0.906, 17.627]]}, "run_times": ["melt and quench of 2 cells with the learned potential PET-MAD, 64 runs (167 atoms): 3,161 to 8,061 s each on 4 vCPUs (AMD EPYC).", "r²SCAN relaxation, 128 runs (167 atoms): 102 to 1,540 s each on 16 vCPUs (AMD EPYC, Intel Xeon).", "HSE06 single point, 4 runs (167 atoms): 429 to 644 s each on 16 vCPUs (AMD EPYC)."]}